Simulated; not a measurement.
{"formula": "C11H10N4O3S2", "space_group": "P-1", "property": "orbital make-up of the electronic states", "method": {"name": "r²SCAN+rVV10, with Löwdin's projections of the states", "program": "our DFT code", "known_error": "In our tests on 61 crystals, our DFT code and VASP agreed within 0.05 eV on a centre and 1 point on a share nine times in ten, but another choice of orbitals often changes a share by 10 to 60% of itself, and typically moves a centre by 0.1 eV, or by 0.3 for an early metal's d and 0.7 for a metal's p."}, "notes": ["Our DFT code projects the states on free atoms' orbitals, made orthogonal by Löwdin's method, and our own script averages over energy, so counts and shares are approximate.", "A shell's centre is the mean energy of the middle 80% of its filled states, over all its element's atoms, and its marks are the means around their 10% and 90% points. Its count includes its share of the bonds, so a formally empty shell has one too.", "What a shell has below the lowest energy that is counted, as in the 2s bands of N, O and F, is left out, so its count can be short.", "Energies are from the valence-band top, and states are counted down to −12 eV. A shell may have gaps between its marks, so its centre is a mean and needn't be a level. Weight in a distant band can pull a mark far out, and the centre too.", "The shares of the highest filled and the lowest empty state are means over any states that are degenerate with them. Those within 0.3 eV can differ, since a flatter band nearby can outweigh that state.", "The rest of the states lies in shells that aren't named, such as most elements' outer s, or in no orbital, as between the atoms.", "The remaining notes are on the crystal's structure and ground state.", "In a crystal of molecules, the gap in r²SCAN+rVV10 was typically 35 to 45% narrower than by G₀W₀ in our tests."], "structure": {"cell": {"a": 7.005, "b": 8.427, "c": 10.959, "alpha": 97.98, "beta": 101.82, "gamma": 99.01}, "sites": [["C", "2i", 0.0127, 0.4141, 0.152], ["C", "2i", 0.2027, 0.355, 0.1406], ["C", "2i", 0.2182, 0.1664, 0.6089], ["C", "2i", 0.2362, 0.2202, 0.2155], ["C", "2i", 0.2395, 0.0615, 0.504], ["C", "2i", 0.2457, 0.098, 0.3844], ["C", "2i", 0.2598, 0.8952, 0.4959], ["C", "2i", 0.2735, 0.0817, 0.1441], ["C", "2i", 0.2716, 0.5889, 0.5384], ["C", "2i", 0.2898, 0.9436, 0.1944], ["C", "2i", 0.3832, 0.4917, 0.1707], ["H", "2i", 0.0245, 0.4625, 0.2513], ["H", "2i", 0.0074, 0.4867, 0.9005], ["H", "2i", 0.1153, 0.6857, 0.8807], ["H", "2i", 0.1492, 0.5451, 0.4557], ["H", "2i", 0.264, 0.5075, 0.6069], ["H", "2i", 0.3163, 0.8304, 0.1477], ["H", "2i", 0.3646, 0.5723, 0.1012], ["H", "2i", 0.3977, 0.5622, 0.2646], ["H", "2i", 0.4128, 0.5961, 0.5106], ["H", "2i", 0.5193, 0.4452, 0.1677], ["O", "2i", 0.1662, -0.0008, 0.8919], ["O", "2i", 0.1717, 0.2713, 0.0069], ["O", "2i", 0.4879, 0.182, 0.9914], ["N", "2i", 0.2006, 0.2526, 0.6965], ["N", "2i", 0.2271, 0.2323, 0.3347], ["N", "2i", 0.2718, 0.9535, 0.3148], ["N", "2i", 0.2806, 0.8307, 0.3822], ["S", "2i", 0.2522, 0.7859, 0.6171], ["S", "2i", 0.285, 0.1226, 0.9933]], "relaxed_in": "r²SCAN+rVV10", "starting_structure": "a measured one from the Crystallography Open Database"}, "values": {"filled_shells": {"C 2p": {"electrons_per_atom": 2.6, "centre_eV": -5.21, "lower_mark_eV": -9.1, "upper_mark_eV": -2.1}, "H 1s": {"electrons_per_atom": 0.6, "centre_eV": -5.04, "lower_mark_eV": -8.6, "upper_mark_eV": -3.2}, "O 2p": {"electrons_per_atom": 4.7, "centre_eV": -4.2, "lower_mark_eV": -8.1, "upper_mark_eV": -1.9}, "N 2p": {"electrons_per_atom": 3.2, "centre_eV": -4.12, "lower_mark_eV": -8.7, "upper_mark_eV": -1.1}, "S 3p": {"electrons_per_atom": 2.6, "centre_eV": -4.05, "lower_mark_eV": -8.7, "upper_mark_eV": -0.2}}, "shares_within_0.3_eV_of_the_valence_band_top_percent": {"S 3p": 45, "C 2p": 28, "N 2p": 20, "H 1s": 3, "O 2p": 2, "the rest": 1}, "shares_within_0.3_eV_of_the_conduction_band_bottom_percent": {"C 2p": 62, "N 2p": 29, "S 3p": 3, "O 2p": 1, "H 1s": 1, "the rest": 4}, "shares_of_the_highest_filled_state_percent": {"S 3p": 50, "C 2p": 23, "N 2p": 20, "H 1s": 3, "O 2p": 2, "the rest": 1}, "shares_of_the_lowest_empty_state_percent": {"C 2p": 64, "N 2p": 27, "S 3p": 3, "O 2p": 1, "the rest": 5}}, "ground_state": {"method": "r²SCAN+rVV10", "program": "our DFT code", "energy_above_hull_meV_per_atom": 300, "magnetic_order": "none"}, "notes_on_the_results": {"notes": ["The remaining notes are on the crystal's structure and ground state.", "Its volume ends 7% smaller than in the measured structure from which it began. The calculation leaves out thermal and zero-point expansion."]}, "run_times": {"this_property": ["Our DFT code, r²SCAN+rVV10 single point with density of states (60 atoms, 36 k-points, 378-point k-mesh for the density of states): 4.7 min on 16 vCPUs (AMD EPYC)."]}}